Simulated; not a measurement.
{"formula": "La2IrIn", "space_group": "P4/mmm", "property": "optical response and colour of a metal", "method": {"name": "r²SCAN", "program": "dft", "known_error": "In our tests on 21 metals, its reflectance near 633 nm missed the measured one by 4 percentage points in the median, but by 19 to 28 in copper, TiN and AuAl₂, and in an earlier test by 38 in VN."}, "notes": ["The spectrum is that of independent particles, without local fields or spin–orbit coupling. The free electrons' damping isn't calculated, but taken as 0.1 eV. The transitions between bands are smeared by 0.1 eV, and their lifetimes, which would smooth peaks and dips, are left out.", "A reflectance is a flat surface's at normal incidence, and the colour is that of its mirror reflection in daylight. They and ε are means over polarisations. The film is free-standing and has that mean ε, and the sunlight is AM1.5G. The sphere is far smaller than the wavelength, and a value for a range is a mean over photon energy.", "r²SCAN misplaces the f levels of La, so the transitions from or to them are unreliable.", "The lowest plasmon is taken as the first energy at which ε₁ rises through zero with an ε₂ under 2, or under 5 if that zero is sharp. The strongest peak of energy loss can lie far higher. Over 8 eV ε₁ often grazes zero, so the plasmon can be many eV wide, and another zero could have counted. Its energy hasn't been tested against measurement."], "structure": {"cell": {"a": 3.593, "c": 8.427}, "sites": [["La", "2g", 0, 0, 0.2056], ["Ir", "1c", 0.5, 0.5, 0], ["In", "1d", 0.5, 0.5, 0.5]], "relaxed_in": "r²SCAN", "starting_structure": "a calculated one from the Alexandria database"}, "values": {"unscreened_plasma_energy_of_free_electrons_eV": 4.37, "least_unscreened_plasma_energy_over_polarisations_eV": 3.37, "polarisation_of_plasmon_and_onset": "across c", "lowest_plasmon_eV": 11.43, "interband_onset_eV": null, "reflectance_percent": {"450 nm": 51, "550 nm": 51, "633 nm": 56, "650 nm": 58}, "permittivity_at_633_nm": {"ε1": -4.9, "ε2": 15}, "interband_ε2": {"0.5 eV": 55, "0.75 eV": 43, "1 eV": 42, "1.25 eV": 33, "1.5 eV": 27, "2 eV": 14, "3 eV": 11, "5 eV": 8.3}, "plasmonic_quality_−ε1/ε2_at_633_nm": 0.33, "colour_CIELAB": {"L*": 78, "a*": 2, "b*": 1, "C*": 2}, "sunlight_absorbed_by_an_opaque_piece_percent": 39, "daylight_through_a_10_nm_film_percent": 29, "width_of_hyperbolic_range_eV": 0.0, "absorption_of_a_small_sphere_in_water_um2_per_um3": {"400 to 700 nm": 18, "700 to 1350 nm": 4.9}, "mean_interband_ε2_from_800_to_2500_nm": 39}, "ground_state": {"method": "r²SCAN", "program": "dft", "energy_above_hull_meV_per_atom": 107, "magnetic_order": "none"}, "notes_on_the_results": {"notes": ["The free electrons' plasma energy is 4.37 eV (4.8 across c and 3.4 along c). The plasmon is given for light polarised across c, where the crystal conducts best. That polarisation's ε₁ first rises through zero at 4.01 eV, but with an ε₂ of 9.1 that is too damped to count as a plasmon. The lowest zero that is sharp, or has little loss, is the plasmon at 11.43 eV.", "Up to 8 eV, the mean ε₂ of the transitions between bands has a local peak of 12 at 4.5 eV. For light polarised across c, the ε₂ of the transitions between bands is already over 1 at 0.3 eV, the lowest energy that is looked at, so no onset is given. A clear window, in which it stays under 1 just above the plasmon, is looked for only where the plasmon lies under 5 eV.", "At 633 nm, by axis, ε is −7.4 + 16i across c and 0.16 + 14i along c. Depending on the polarisation, it reflects 61% across c and 47% along c, a contrast of 14 points.", "The absorption of a small sphere of it in water has no strong, clear peak between 0.5 and 5 eV, but rises to 64 μm² per μm³ by 5 eV. The sphere's plasmon needs ε₁ near −3.5 and a small ε₂.", "From 1.95 eV to 2.71 eV, ε₁ is negative for one polarisation and positive for another, and that is the widest of several such stretches. But to count as hyperbolic it has to be larger in size than ε₂ in both, and no such range is 0.05 eV wide. Within that stretch it comes nearest at 2.42 eV, where ε is −4.1 + 15i across c and 4.5 + 16i along c.", "The remaining notes are on the crystal's structure and ground state.", "Another structure of this formula, one from Alexandria in space group Cmcm, lies 103 meV per atom below the crystal."]}, "run_times": {"this_property": ["r²SCAN single point with independent-particle optics (4 atoms, 576 k-points, 89 bands, k·p interpolation between the k-points): 60 s on 4 vCPUs (Intel Xeon)."]}}